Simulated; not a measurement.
{"formula": "ScAs3O9", "space_group": "Cc", "property": "Seebeck coefficient against doping and temperature", "of": {"carriers": "holes"}, "method": {"name": "Boltzmann equation at a constant relaxation time, on HSE06's bands with spin–orbit coupling, as our own script fitted them to its levels and r²SCAN's", "program": "The DFT code and BoltzTraP2 26.3.1", "known_error": "In our only tests with gaps over 1 eV in r²SCAN, on three oxides and TiCoSb, whose gaps reach 2.2 eV, it fell short of all 14 measured coefficients, typically by a third."}, "notes": ["BoltzTraP2 interpolated the bands from 150 k-points that symmetry leaves distinct, and misses further points near the edges by about 1 meV.", "Each mass is that of one parabolic band with as many holes and the same conductivity or Seebeck coefficient.", "The values without an axis are for grains of all orientations side by side. In so low a symmetry the axes are the conductivity's principal ones, which are found anew at each doping and temperature.", "While one sign of carrier conducts, the coefficient depends on how the relaxation time changes with energy, and not on its length. The second set of values has scattering in proportion to the density of states, which in doped crystals missed measurements by more, nearly always falling short, and sometimes had the wrong sign.", "The highest power factor is sought among the dopings of 10¹⁷ to 10²¹ per cm³ that give the coefficient the carriers' own sign, and leave the Fermi level within 0.5 eV of the gap.", "Doping only moves the Fermi level in the static crystal's bands, which is crude at 10²¹ per cm³. Phonon drag and polarons are left out, and whether the crystal can be so doped or so heated isn't calculated.", "The remaining notes are on the crystal's structure and ground state.", "The gap in r²SCAN is typically 20 to 30% too narrow, by our tests."], "caution": "Some of these results are doubtful; see the notes after them.", "structure": {"cell": {"a": 14.098, "b": 6.803, "c": 10.083, "beta": 127.53}, "sites": [["Sc", "4a", 0, 0.2323, 0], ["As", "4a", 0.1373, 0.107, 0.8233], ["As", "4a", 0.2382, 0.4435, 0.7203], ["As", "4a", 0.3606, 0.0791, 0.6731], ["O", "4a", 0.0259, 0.1107, 0.8338], ["O", "4a", 0.1296, 0.0526, 0.1952], ["O", "4a", 0.1483, 0.3425, 0.7673], ["O", "4a", 0.1521, 0.3935, 0.0761], ["O", "4a", 0.2519, 0.2579, 0.6124], ["O", "4a", 0.2784, 0.0954, 0.0162], ["O", "4a", 0.3664, 0.488, 0.3941], ["O", "4a", 0.4019, 0.0255, 0.3474], ["O", "4a", 0.4621, 0.1721, 0.6605]], "relaxed_in": "r²SCAN", "starting_structure": "a calculated one from the Alexandria database"}, "values": {"net_doping_per_cm3": [1e+18, 1e+19, 1e+20, 1e+21], "seebeck_coefficient_microvolt_per_K": {"300 K": [724, 526, 328, 131], "600 K": [766, 568, 369, 167], "900 K": [794, 596, 397, 197]}, "seebeck_coefficient_with_scattering_by_density_of_states_microvolt_per_K": {"300 K": [676, 478, 283, 109], "600 K": [747, 548, 350, 152], "900 K": [779, 580, 382, 182]}, "seebeck_coefficient_by_axis_microvolt_per_K": {"best conducting": {"300 K": [736, 538, 340, 139], "600 K": [768, 570, 370, 166], "900 K": [789, 591, 392, 189]}, "second": {"300 K": [690, 492, 294, 102], "600 K": [757, 559, 361, 165], "900 K": [809, 611, 413, 219]}, "third": {"300 K": [701, 503, 305, 109], "600 K": [766, 567, 369, 173], "900 K": [810, 612, 413, 218]}}, "conductivity_over_relaxation_time_1e18_per_ohm_m_s": {"300 K": [0.0054, 0.054, 0.53, 4.5], "600 K": [0.0032, 0.032, 0.32, 2.8], "900 K": [0.0021, 0.021, 0.21, 1.9]}, "conductivity_over_relaxation_time_by_axis_1e18_per_ohm_m_s": {"best conducting": {"300 K": [0.011, 0.11, 1.1, 10], "600 K": [0.0072, 0.072, 0.71, 6.3], "900 K": [0.0047, 0.047, 0.46, 4.1]}, "second": {"300 K": [0.003, 0.03, 0.29, 2.0], "600 K": [0.0015, 0.015, 0.15, 1.2], "900 K": [0.00099, 0.0099, 0.098, 0.87]}, "third": {"300 K": [0.0018, 0.017, 0.17, 1.3], "600 K": [0.00095, 0.0094, 0.093, 0.79], "900 K": [0.00064, 0.0064, 0.063, 0.57]}}, "fermi_level_below_the_valence_band_top_eV": {"300 K": [-0.16, -0.1, -0.04, 0.03], "600 K": [-0.38, -0.26, -0.14, -0.01], "900 K": [-0.62, -0.44, -0.26, -0.07]}, "conductivity_mass_in_electron_masses": {"300 K": [5.2, 5.3, 5.3, 6.3], "600 K": [8.8, 8.8, 8.9, 10], "900 K": [13, 13, 14, 15]}, "seebeck_mass_in_electron_masses": {"300 K": [6.0, 6.0, 5.9, 5.0], "600 K": [4.1, 4.1, 4.1, 3.6], "900 K": [3.4, 3.4, 3.4, 3.1]}, "highest_power_factor_over_relaxation_time_1e10_W_per_m_K2_s": {"300 K": 8.9, "600 K": 8.0, "900 K": 7.2}, "doping_at_that_power_factor_per_cm3": {"300 K": 5e+20, "600 K": 7e+20, "900 K": 1e+21}, "seebeck_coefficient_at_that_power_factor_microvolt_per_K": {"300 K": 187, "600 K": 198, "900 K": 200}, "gap_of_these_bands_eV": 5.4}, "ground_state": {"method": "r²SCAN", "program": "dft", "energy_above_hull_meV_per_atom": 20, "magnetic_order": "none"}, "notes_on_the_results": {"notes": ["The holes are so heavy that they may hop rather than move in bands, which the calculation assumes.", "The bands are r²SCAN's, corrected by a fit to HSE06's own levels at 36 k-points. Near the edges the fit misses a point that is left out of it by about 2 meV, on average.", "The bands have a gap of 5.40 eV, against a gap of 4.15 eV in r²SCAN with spin–orbit coupling.", "Within 0.3 eV of their top, the valence bands have maxima at a point near k = (0.53, 0, −0.6) (2 valleys), at the zone-boundary point k = (0, 0, 0.5) (one valley, in one spin–orbit branch, 0.10 eV lower), at the zone-boundary point k = (1, 0, −0.5) (one valley, in one spin–orbit branch, 0.16 eV lower), at a point near k = (0.01, 0.07, 0.29) (one valley, in one spin–orbit branch, 0.24 eV lower) and further off at other points. Here k is in the reciprocal axes of the conventional cell. Valleys with a barrier of under 15 meV between them count as one. Where the coupling parts the spins, a valley that is named for a point may lie beside it."]}, "run_times": {"this_property": ["r²SCAN+SOC single point with band energies, 6 runs (26 atoms, 30 k-points): from 39 s (bands at 6 k-points) to 3.4 min (bands at 66 k-points) on 16 vCPUs (Intel Xeon), summing to 11 min.", "Gaussian-process model of a hybrid's correction to the bands, 3 runs: 2 s each on 4 vCPUs (AMD EPYC), summing to 6 s.", "HSE06+SOC single point with band energies, 5 runs (26 atoms, 12 k-points, bands at 6 k-points, light settings): 2.4 to 3.1 min each on 32 vCPUs (Intel Xeon), summing to 14 min.", "BoltzTraP2, band interpolation and Boltzmann transport (26 atoms, 42 bands, 150 irreducible k-points): 8 s on 4 vCPUs (AMD EPYC).", "BoltzTraP2, band interpolation and search for valleys (26 atoms, 42 bands, 150 irreducible k-points): 4 s on 4 vCPUs (AMD EPYC).", "Together these used 10 vCPU-hours."]}}